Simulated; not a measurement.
{"material": "amorphous Hf₈₀Sr₁₁Si₉ oxynitride with 17% N", "family": "amorphous high-κ oxides", "design": {"base": "Hf", "second": "Si", "second_percent": 9, "third": "Sr", "third_percent": 11, "fourth": null, "fourth_percent": 0, "nitrogen": 17}, "nominal_atomic_percent": {"Hf": 29.18, "N": 10.8, "O": 52.73, "Si": 3.28, "Sr": 4.01}, "method": "One cell of this glass, which learned potentials quenched from the melt and DFT then relaxed. One cell's values scatter about the glass's. Springs kept the hot anions from pairing. So fast a quench leaves more disorder than a real glass has, and the composition may really crystallise or unmix. VASP then calculated the cells in r²SCAN+rVV10 at one k-point, without spin. A cell counts as relaxed if no force is over 0.15 eV/Å. A learned potential proposes how the ions follow a strain or a field, and directions in which it slides are pinned. That can leave one cell's modulus a fifth too high. The moduli are Voigt's averages, an upper bound. Neighbours are counted within 1.32 times the cation's usual distance to its three nearest anions, and their means are over the cations. The mean bond length averages each kind of bond's median. The formation energy is from the elements' crystals and molecules, whose runs had their own cutoff and k-meshes, with no correction. The electrons' responses are plain r²SCAN's. The spectrum is of independent electrons on a finer mesh, with the empty bands raised by HSE06's shift. Tauc's line is fitted where α is 30,000 to 200,000 per cm, and no gap is given where it ends well below the cells' lowest transitions. The index is at 633 nm, from ε∞ in a finite field, with that spectrum's dispersion.", "check_against_measurements": {"summary": "Against measurements on dense films and bulk glasses of oxides and oxynitrides, this method's mean error, and its root-mean-square error in a change, were: density 1% low and 5% (45 cases); Young's modulus 18% low and 21% (29 cases); index 1% high and 3% (34 cases); dielectric constant κ 3% low and 37% (76 cases); Tauc gap 13% low and 23% (31 cases, and 1 with no value). Over amorphous materials of all sorts, they were 1% high and 2% for 50 bond lengths, and 1% high and 13% for 53 coordination numbers. No formation energy or thermal conductivity was compared.", "properties": {"density": {"bar": "met", "least_change_taken_as_resolved": "12%"}, "Young's modulus": {"bar": "missed, with an error in a change of 21% (23% among films), against a bar of 11% and 64% for predicting no change", "least_change_taken_as_resolved": "26%"}, "refractive index": {"bar": "missed, with an error in a change of 4.1% among films, against a bar of 3.5% and 19% for predicting no change", "least_change_taken_as_resolved": "7%"}, "dielectric constant κ": {"bar": "missed, with an error in a change of 37% (45% among films), against a bar of 15% and 90% for predicting no change", "least_change_taken_as_resolved": "57%"}, "Tauc gap": {"bar": "missed, with an error in a change of 23%, against a bar of 9% and 39% for predicting no change", "least_change_taken_as_resolved": "26%"}, "mean bond length": {"bar": "missed, with an error in a change of 2.7% among films, against a bar of 2% and 22% for predicting no change", "least_change_taken_as_resolved": "4%"}, "mean coordination number": {"bar": "missed, with an error in a change of 13% (15% among films), against a bar of 10% and 69% for predicting no change", "least_change_taken_as_resolved": "17%"}}}, "atoms_in_the_cell": {"Hf": 28, "N": 10, "O": 51, "Si": 3, "Sr": 4}, "density_g_per_cm3": 8.545, "youngs_modulus_gpa": 120.588, "mean_coordination": 5.971, "mean_bond_length_angstrom": 2.165, "formation_energy_ev_per_atom": -3.274, "static_dielectric_constant": 18.057, "refractive_index": 2.123, "tauc_gap_ev": 4.217, "bulk_modulus_gpa": 115.872, "shear_modulus_gpa": 45.452, "electronic_dielectric_constant": 4.34, "hse06_gap_between_levels_at_gamma_ev": 4.235, "failures": [], "structure_from_the_learned_potential": {"cubic_cell_side_angstrom": 10.775, "positions_angstrom": {"Hf": [[1.271, 8.981, 7.665], [3.896, 0.218, 7.938], [1.332, 7.684, 4.754], [3.737, 4.069, 8.716], [8.775, 7.014, 5.642], [6.377, 9.08, 5.716], [5.938, 5.768, 10.596], [9.945, 6.221, 2.382], [4.612, 2.7, 4.443], [1.303, 5.795, 10.744], [3.911, 5.749, 5.754], [4.338, 7.788, 7.875], [6.663, 5.229, 3.081], [3.856, 8.899, 10.737], [10.006, 10.292, 10.223], [9.148, 2.198, 8.166], [9.158, 3.949, 0.657], [1.325, 9.138, 1.818], [0.766, 0.237, 5.257], [9.07, 9.947, 7.078], [3.626, 1.112, 1.174], [3.858, 9.794, 3.955], [9.251, 7.197, 9.374], [0.356, 5.329, 7.138], [6.814, 10.181, 9.757], [1.414, 2.306, 7.323], [3.355, 5.869, 2.719], [6.453, 2.695, 10.659]], "N": [[1.867, 0.11, 7.141], [7.295, 0.066, 6.224], [7.161, 4.303, 1.071], [0.065, 9.023, 5.929], [5.621, 4.131, 9.431], [10.418, 3.487, 7.206], [9.955, 1.822, 0.905], [8.632, 0.27, 8.792], [9.883, 6.103, 0.369], [10.33, 8.953, 8.699]], "O": [[4.246, 5.781, 7.782], [5.539, 9.407, 8.217], [1.686, 9.831, 3.877], [1.889, 1.984, 0.897], [10.641, 6.23, 5.259], [6.358, 3.297, 3.823], [7.461, 2.602, 6.988], [8.254, 0.779, 2.88], [4.576, 7.204, 9.819], [8.047, 6.673, 2.607], [2.935, 4.802, 10.315], [0.385, 3.848, 10.542], [4.82, 2.553, 0.949], [3.508, 3.851, 3.235], [3.972, 0.154, 10.172], [5.699, 9.28, 3.797], [4.974, 1.427, 6.247], [7.927, 8.254, 7.133], [8.038, 8.528, 4.639], [7.379, 6.511, 9.496], [3.03, 9.083, 8.771], [8.458, 8.953, 10.508], [0.256, 7.795, 2.99], [1.182, 9.966, 0.035], [2.261, 7.584, 0.729], [5.431, 7.256, 6.242], [5.766, 9.103, 0.404], [9.999, 0.968, 6.413], [8.384, 3.21, 9.677], [4.597, 3.946, 6.047], [6.976, 0.799, 0.304], [5.101, 6.037, 1.666], [3.177, 2.13, 8.41], [3.069, 7.827, 3.531], [3.97, 1.0, 3.331], [7.69, 5.499, 5.01], [2.138, 4.312, 7.302], [1.404, 5.449, 2.014], [9.232, 6.121, 7.545], [10.121, 10.058, 1.736], [0.675, 6.412, 8.87], [2.447, 7.482, 6.622], [0.349, 1.576, 9.266], [2.252, 5.729, 4.61], [10.698, 1.217, 3.556], [5.933, 1.113, 8.558], [9.655, 4.25, 2.661], [4.994, 5.859, 4.086], [1.769, 2.082, 5.374], [3.306, 9.844, 1.767], [4.191, 9.681, 5.98]], "Si": [[6.439, 1.286, 6.986], [9.72, 0.808, 2.284], [0.564, 2.24, 10.771]], "Sr": [[6.856, 5.004, 7.387], [8.483, 2.338, 4.66], [7.536, 9.234, 2.255], [1.169, 3.355, 3.342]]}}, "structure_relaxed_by_dft": {"cubic_cell_side_angstrom": 10.748, "positions_angstrom": {"Hf": [[1.276, 8.939, 7.66], [3.875, 0.226, 7.92], [1.323, 7.669, 4.729], [3.721, 4.063, 8.715], [8.733, 6.995, 5.618], [6.34, 9.07, 5.731], [5.914, 5.744, 10.576], [9.929, 6.184, 2.414], [4.579, 2.674, 4.438], [1.291, 5.785, 10.718], [3.883, 5.712, 5.745], [4.326, 7.757, 7.843], [6.629, 5.208, 3.077], [3.84, 8.864, 10.708], [9.982, 10.278, 10.201], [9.137, 2.193, 8.13], [9.121, 3.959, 0.644], [1.33, 9.113, 1.817], [0.77, 0.238, 5.243], [9.049, 9.922, 7.045], [3.632, 1.103, 1.173], [3.858, 9.748, 3.926], [9.224, 7.19, 9.348], [0.37, 5.345, 7.092], [6.793, 10.143, 9.727], [1.423, 2.306, 7.291], [3.338, 5.849, 2.699], [6.432, 2.657, 10.599]], "N": [[1.874, 0.117, 7.128], [7.279, 0.087, 6.228], [7.122, 4.293, 1.06], [0.073, 9.006, 5.914], [5.618, 4.118, 9.384], [10.407, 3.505, 7.17], [9.937, 1.825, 0.902], [8.605, 0.277, 8.773], [9.849, 6.078, 0.384], [10.296, 8.943, 8.671]], "O": [[4.242, 5.759, 7.766], [5.527, 9.396, 8.167], [1.689, 9.803, 3.867], [1.895, 1.969, 0.886], [10.589, 6.221, 5.187], [6.322, 3.28, 3.816], [7.437, 2.619, 6.976], [8.225, 0.79, 2.879], [4.561, 7.18, 9.786], [8.03, 6.664, 2.639], [2.951, 4.806, 10.334], [0.4, 3.844, 10.497], [4.804, 2.56, 0.936], [3.493, 3.831, 3.223], [3.996, 0.14, 10.146], [5.699, 9.234, 3.791], [4.941, 1.401, 6.263], [7.885, 8.239, 7.131], [8.051, 8.57, 4.669], [7.362, 6.481, 9.475], [3.027, 9.057, 8.744], [8.44, 8.92, 10.474], [0.249, 7.791, 2.968], [1.204, 9.928, 0.017], [2.264, 7.547, 0.735], [5.43, 7.222, 6.227], [5.756, 9.047, 0.4], [9.993, 0.989, 6.415], [8.363, 3.199, 9.648], [4.57, 3.91, 6.041], [6.96, 0.767, 0.329], [5.097, 6.032, 1.675], [3.165, 2.127, 8.41], [3.052, 7.802, 3.498], [3.977, 0.984, 3.319], [7.66, 5.466, 4.997], [2.14, 4.32, 7.285], [1.366, 5.436, 2.021], [9.224, 6.136, 7.504], [10.099, 10.04, 1.722], [0.672, 6.421, 8.849], [2.426, 7.432, 6.602], [0.342, 1.571, 9.232], [2.231, 5.711, 4.585], [10.67, 1.205, 3.554], [5.931, 1.144, 8.578], [9.598, 4.211, 2.669], [4.961, 5.84, 4.079], [1.813, 2.07, 5.342], [3.31, 9.811, 1.765], [4.168, 9.627, 5.952]], "Si": [[6.422, 1.303, 6.992], [9.692, 0.814, 2.275], [0.567, 2.238, 10.739]], "Sr": [[6.842, 5.007, 7.372], [8.458, 2.383, 4.638], [7.526, 9.208, 2.254], [1.159, 3.328, 3.315]]}}, "run_times": ["melt and quench on the learned potential PET-MAD-S 1.6 (with VASP's single points, to correct its pressure), 6 runs (96 to 104 atoms): 7,044 to 15,306 s each on 4 vCPUs (AMD EPYC).", "r²SCAN+rVV10 relaxation in VASP, 6 runs (96 to 104 atoms): 285 to 1,349 s each on 16 vCPUs (AMD EPYC).", "r²SCAN response to a field in VASP, 4 runs (96 to 104 atoms): 1,632 to 2,970 s each on 16 vCPUs (AMD EPYC).", "r²SCAN+rVV10 force constants in VASP, 4 runs (96 to 104 atoms): 701 to 1,195 s each on 16 vCPUs (AMD EPYC).", "r²SCAN+rVV10 elastic constants in VASP, 6 runs (96 to 104 atoms): 929 to 2,679 s each on 16 vCPUs (AMD EPYC, Intel Xeon).", "HSE06 levels in VASP, 4 runs (96 to 104 atoms): 181 to 368 s each on 16 vCPUs (AMD EPYC).", "r²SCAN optical spectrum in VASP, 4 runs (96 to 104 atoms): 414 to 1,140 s each on 16 vCPUs (AMD EPYC, Intel Xeon)."]}